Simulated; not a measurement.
{"formula": "CaY4S7", "space_group": "Cm", "property": "elastic stiffness", "method": {"name": "r²SCAN, from the stresses under strains of about 1% with the atoms relaxed, at 0 K", "program": "dft", "known_error": "In our tests of r²SCAN on semiconductors and insulators without moments, the bulk modulus was typically 6% from the measured one (167 crystals), and the shear modulus 4%, mostly too high (57)."}, "notes": ["The constants are the independent ones, in Voigt's notation, with x along a and y in the plane of a and b.", "The first three moduli are a polycrystal's, as Hill's means of Reuss's and Voigt's bounds, and they give the sound speeds and the Debye temperature. The hydrostatic bulk modulus is a single crystal's, in the limit of zero pressure. The minimum conductivity is Cahill's estimate of what vibrations alone would carry in the same solid fully disordered, at high temperature, and isn't the crystal's.", "An elastically stable crystal can still have unstable vibrations.", "The remaining notes are on the crystal's structure and ground state.", "The gap in r²SCAN is typically 20 to 30% too narrow, by our tests."], "structure": {"cell": {"a": 12.869, "b": 3.837, "c": 11.657, "beta": 104.87}, "sites": [["Ca", "2a", 0, 0, 0], ["Y", "2a", 0.1199, 0, 0.4189], ["Y", "2a", 0.2278, 0, 0.8439], ["Y", "2a", 0.4252, 0, 0.6193], ["Y", "2a", 0.8138, 0, 0.2283], ["S", "2a", 0.0755, 0, 0.632], ["S", "2a", 0.1613, 0, 0.2073], ["S", "2a", 0.3682, 0, 0.0683], ["S", "2a", 0.4616, 0, 0.3711], ["S", "2a", 0.6067, 0, 0.9023], ["S", "2a", 0.7786, 0, 0.4724], ["S", "2a", 0.8505, 0, 0.7697]], "relaxed_in": "r²SCAN", "starting_structure": "a calculated one from the Alexandria database"}, "values": {"bulk_modulus_GPa": 74.0, "shear_modulus_GPa": 35.6, "young_modulus_GPa": 92.0, "poisson_ratio": 0.29, "elastically_stable": true, "elastic_constants_GPa": {"C11": 121, "C12": 43.0, "C13": 54.1, "C22": 157, "C23": 41.1, "C33": 119, "C44": 22.8, "C55": 29.7, "C66": 49.9, "C15": -11.7, "C25": -3.7, "C35": -2.4, "C46": -3.5}, "density_g_per_cm3": 3.7, "hydrostatic_bulk_modulus_GPa": 73.1, "bulk_modulus_bounds_GPa": [73.1, 74.9], "shear_modulus_bounds_GPa": [33.4, 37.8], "universal_anisotropy_index": 0.68, "bulk_over_shear_modulus": 2.08, "young_moduli_along_x_y_z_GPa": [89.0, 137, 90.8], "linear_compressibilities_along_x_y_z_per_TPa": [5.0, 3.77, 4.9], "longitudinal_sound_speed_km_per_s": 5.73, "transverse_sound_speed_km_per_s": 3.1, "mean_sound_speed_km_per_s": 3.46, "debye_temperature_K": 361, "minimum_lattice_thermal_conductivity_W_per_m_K": 0.82}, "ground_state": {"method": "r²SCAN", "program": "dft", "energy_above_hull_meV_per_atom": 27, "magnetic_order": "none"}, "run_times": {"this_property": ["r²SCAN relaxation in a fixed cell for the elastic constants, 9 runs (12 atoms, 80 k-points): from 11 s (5 steps) to 26 s (6 steps) on 16 vCPUs (AMD EPYC), summing to 2.7 min."]}}